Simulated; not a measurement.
{"step": "CH2CHCCH* → CHCHCCH* + H*", "face": "Ru(10-15)", "about": "Part of a network of reactions for the thermal atomic layer deposition of Ru on itself. The slab was cut from the crystal at rev-vdW-DF2's lattice (a = 2.711, c = 4.276 Å), and is 7.2 Å thick, with its lowest 50% of atoms held. It has narrow (0001) terraces, between steps of both close-packed sorts. In rev-vdW-DF2's tests of this slab with Cl, CO and an adatom, a finer k-mesh than the energies' moved an energy of adsorption by up to 0.01 eV (0.6%), a wider cell (where the site was the same) by 0.01 eV (0.6%), and more held layers by 0.13 eV (7.0%), where the percentages are of those energies' mean size.", "method": "Plane-wave PAW DFT in our DFT code. rev-vdW-DF2 made the structures and vibrations, from starts that learned potentials proposed, and r²SCAN+rVV10, optB88-vdW and RPBE are single points on those structures. optB88-vdW is close kin to rev-vdW-DF2, so their agreement shows little, and RPBE has no dispersion, so it binds large fragments too weakly. A star marks what is adsorbed. Each fragment is alone in its cell on a clean face, where a film that grows is crowded and rough. Energies are electronic, with no zero-point energy unless they say so. The slab is Ru80, with its lowest 40 atoms held, in a cell of 1.35 nm² by 22.5 Å, with a dipole correction. Its k-mesh is 2×2 shifted for structures and 3×3 for energies, which are extrapolated from a Gaussian smearing of 0.2 eV. Each energy had a search for lower electronic states. rev-vdW-DF2's also tested for a magnet, and the other methods have spin only where it found one. Wavenumbers are with the slab held still, so by the reduced mass the stretch of a bond to one of its atoms is too low, by up to about half where that atom is much the lighter. Reactants and products are each at their lowest found, and apart, from runs that aren't among those timed here. Free molecules and solids were relaxed in rev-vdW-DF2 too, in cells and meshes of their own, and each method has one cutoff for them and the slab. Atoms count as bonded within 1.22 times the sum of their covalent radii plus 0.1 Å, and hollows of different stacking aren't told apart.", "search": "The learned potential PET-MAD began 18 scans and 40 guesses with the bonds half made, and refined the lowest, which it also tried at 24 other places. Another learned potential climbed from 32 copies of the lowest tops. DFT tried 4 of the lowest paths, and a lower one may exist. Moves between sites and conformers are taken to be faster than the step. One calculator jumped between all these structures, which is the likely cause of any warning on its trajectory's energy.", "known_errors": ["Against 15 barriers of small molecules on Ru, Rh, Ir and NiAl, derived from measurements (three are those of functionals that match molecular beams, one of them RPBE), the mean absolute error was 0.41 eV (46% of the mean size) in rev-vdW-DF2, 0.50 (55%) in r²SCAN+rVV10, 0.35 (39%) in optB88-vdW and 0.16 (18%) in RPBE. On average rev-vdW-DF2 put the 7 from the gas 0.56 eV (77%) too low, the 5 splittings on the surface 0.29 eV (31%) too low and the 3 recombinations 0.28 eV (22%) too high. In rev-vdW-DF2, 29 differences between them of over 0.2 eV (0.87 on average) were 58% off, and 86% had the right sign. So rev-vdW-DF2 missed our pass mark (0.2 eV and 25%, with differences under 50% off and 85% right in sign). RPBE met it. Trends between faces are barely tested. No measured case had a halogen, a precursor or a large ligand, or was on Mo or a silicide.", "A random 162 steps were searched again on PET-MAD alone, about three times as hard and from another seed. In rev-vdW-DF2 its top was over 0.1 eV lower (about 14% of a typical barrier) in 24, and that much higher in 11. Only 10 of the lower ones were converged saddles that lead to the products, and those were at most 0.5 eV lower.", "As a test of the program alone, VASP made r²SCAN+rVV10 single points on the same structures for 1099 steps of smaller fragments without spin. Its barriers differed from our DFT code's by a mean 0.004 eV (0.6% of their mean size), and by at most 0.03."], "outcome": "The top is a saddle that was converged on DFT's forces, with a negative curvature along its mode. DFT relaxations from its two sides gave the structures before and after it. Those could stop at 0.05 eV/Å, so either may be a shelf and no true minimum.", "top_above_the_reactants_eV": {"rev-vdW-DF2": 0.49, "r²SCAN+rVV10": 0.5, "optB88-vdW": 0.56, "RPBE": 0.56, "range": "0.07 eV, 13% of their mean size (0.07 eV without RPBE)"}, "top_above_the_free_molecule_eV": {"rev-vdW-DF2": -3.69, "r²SCAN+rVV10": -4.1, "optB88-vdW": -3.38, "RPBE": -2.24, "range": "1.86 eV, 55% of their mean size (0.72 eV without RPBE)", "signs": "agree"}, "reaction_energy_eV": {"rev-vdW-DF2": -0.2, "r²SCAN+rVV10": -0.3, "optB88-vdW": -0.1, "RPBE": -0.07, "range": "0.23 eV, 137% of their mean size (0.20 eV without RPBE)", "signs": "agree"}, "rates": {"about": "By transition-state theory, at kT/h over the highest in free energy of the top and the two sides, with no tunnelling, diffusion or count of equivalent paths. Where two fragments meet, a constant is per site, and is to be multiplied by both coverages. The adsorbate's atoms vibrate harmonically on a rigid slab, with imaginary modes and those under 50 cm⁻¹ raised to that, which understates the entropy of what is loosely bound.", "°C": [200, 300, 400], "forward": {"rev-vdW-DF2_zero_point_change_to_the_top_eV": -0.16, "rev-vdW-DF2_prefactor_over_the_top_at_300_°C_per_s": "4.4e+12", "log10_rate_constant_per_s": {"rev-vdW-DF2": [9.1, 9.7, 10.2], "r²SCAN+rVV10": [9.0, 9.7, 10.2], "optB88-vdW": [8.3, 9.1, 9.7], "RPBE": [8.3, 9.1, 9.7], "range": [0.8, 0.6, 0.5], "range_without_RPBE": [0.8, 0.6, 0.5]}}, "backward": {"rev-vdW-DF2_zero_point_change_to_the_top_eV": -0.01, "rev-vdW-DF2_prefactor_over_the_top_at_300_°C_per_s": "8.0e+12", "log10_rate_constant_per_s": {"rev-vdW-DF2": [5.6, 6.9, 7.9], "r²SCAN+rVV10": [4.5, 6.0, 7.1], "optB88-vdW": [5.9, 7.1, 8.0], "RPBE": [6.4, 7.5, 8.4], "range": [1.9, 1.5, 1.3], "range_without_RPBE": [1.4, 1.1, 0.9]}}, "from_the_gas": {"about": "Of an ideal gas that is trapped at every collision, and then either leaves or takes this step, on 15 sites a nm².", "collisions_per_site_and_s_at_10_Pa": [11000.0, 10000.0, 9400.0], "log10_chance_per_collision": {"rev-vdW-DF2": [0.0, 0.0, 0.0], "r²SCAN+rVV10": [0.0, 0.0, 0.0], "optB88-vdW": [0.0, 0.0, 0.0], "RPBE": [0.0, 0.0, 0.0], "range": [0.0, 0.0, 0.0], "range_without_RPBE": [0.0, 0.0, 0.0]}}}, "in_rev-vdW-DF2": {"apart": {"CH2CHCCH*": "C to 2 Ru (×2); C to 1 Ru (×2)", "CHCHCCH*": "C to 2 Ru (×2); C to 1 Ru; C to 3 Ru", "H*": "H to 2 Ru"}, "along_the_path": {"before": {"eV_against_the_top_on_the_structures_mesh": -0.48, "parting_C6–H7_Å": 1.11, "bonded": "C to 2 Ru (×3); C to 1 Ru"}, "top": {"eV_against_the_top_on_the_structures_mesh": 0.0, "parting_C6–H7_Å": 1.6, "bonded": "C to 2 Ru (×3); C to 1 Ru; H to 2 Ru"}, "after": {"eV_against_the_top_on_the_structures_mesh": -0.48, "parting_C6–H7_Å": 2.7, "bonded": "C to 2 Ru (×3); C to 1 Ru; H to 2 Ru"}}, "at_the_top": {"bonds_to_the_slab_Å": {"C1–Ru(s)": [2.1, 2.18], "C3–Ru(s)": [2.08, 2.17], "C4–Ru(s)": [2.24], "C6–Ru(s)": [2.05, 2.32], "H7–Ru(s)": [1.81, 2.0]}, "own_bonds_Å": {"C1–H2": 1.1, "C1–C3": 1.44, "C3–C4": 1.44, "C4–H5": 1.1, "C4–C6": 1.42, "C6–H8": 1.1}, "bader_charge_e": -0.9, "bader_charges_e": {"C1": -0.34, "H2": 0.05, "C3": -0.28, "C4": -0.09, "H5": 0.05, "C6": -0.3, "H7": -0.05, "H8": 0.06}, "work_function_eV": {"clean": 4.87, "with_it": 4.53}, "d_band_centre_of_the_bonded_atoms_when_clean_eV": -1.42, "largest_move_of_a_slab_atom_Å": 0.14, "wavenumbers_cm-1": "846i 197 225 253 352 385 445 473 504 578 637 686 759 867 945 1042 1120 1188 1211 1265 1338 2939 2958 2990", "structure_Å": "C1 0.00 0.00 0.53; H2 -0.32 -0.54 1.44; C3 0.00 1.44 0.48; C4 0.40 2.32 1.55; H5 0.53 1.87 2.55; C6 0.83 3.66 1.40; H7 -0.17 4.42 0.40; H8 1.10 4.18 2.34; Ru(s) -0.19 -0.72 -1.43; Ru(s) 2.03 -0.46 -0.13; Ru(s) -0.46 2.00 -1.46; Ru(s) 1.93 2.25 -0.07; Ru(s) 1.52 4.91 -0.07; Ru(s) -0.76 4.69 -1.49"}}, "notes": ["No barrier was sought between the gas and its adsorbed state."], "run_times": ["a search for a fragment's poses with the learned potential PET-MAD (88 atoms): 564 s on 16 vCPUs (AMD EPYC).", "a search for a step's saddles with the learned potential PET-MAD (88 atoms): 1,205 s on 16 vCPUs (Intel Xeon).", "rev-vdW-DF2 search for a saddle and its ends in our DFT code, with the learned potential PET-MAD choosing the steps, 2 runs (88 atoms): 510 to 1,880 s each on 16 vCPUs (AMD EPYC, Intel Xeon).", "rev-vdW-DF2 relaxation of a slab in our DFT code (80 atoms): 45 s on 16 vCPUs (AMD EPYC).", "rev-vdW-DF2 single point on a slab in our DFT code, with a search for lower electronic states, 3 runs (80 to 88 atoms): 29 to 478 s each on 16 vCPUs (AMD EPYC, Intel Xeon).", "r²SCAN+rVV10 single point on a slab in our DFT code, with a search for lower electronic states, 2 runs (80 to 88 atoms): 156 to 237 s each on 16 vCPUs (AMD EPYC).", "optB88-vdW single point on a slab in our DFT code, with a search for lower electronic states, 2 runs (80 to 88 atoms): 54 to 64 s each on 16 vCPUs (AMD EPYC).", "RPBE single point on a slab in our DFT code, with a search for lower electronic states, 2 runs (80 to 88 atoms): 37 to 65 s each on 16 vCPUs (AMD EPYC, Intel Xeon).", "searches for saddles and their ends with a learned potential, and not DFT (88 atoms): 26 s on one shared H100.", "rev-vdW-DF2 force constants of an adsorbate by finite differences in our DFT code, 2 runs (88 atoms): 512 to 999 s each on 16 vCPUs (AMD EPYC, Intel Xeon)."]}